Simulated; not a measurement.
{"material": "amorphous SiO₂/largely crystalline HfO₂ with an oxide layer of 50% Cs and 50% Gd", "family": "dipole layers between amorphous silica and largely crystalline hafnia", "design": {"dopant": "Gd", "codopant": "Cs", "share": 50}, "added_cations_1e14_per_cm2": {"Cs": 3.63, "Gd": 3.63}, "method": "Learned potentials made this structure. NEP89 quenched the two films, and PET-MAD relaxed them, and then, with every mass set to 25 u, melted the middle of the stack at 5000 K, held it at 3200 K for 4.5 ps, cooled it to 1400 K in 9 ps and then to 100 K, and relaxed it. r²SCAN in VASP at 420 eV (PAW, Γ point, dipole correction) then relaxed it for up to 12 steps, towards 0.12 eV/Å. Atoms tagged 0 stayed where the potentials put them, and those tagged 2 moved as one body. A threshold shift is the vacuum step of a blank, which is the same stack with a layer of HfO₂, less this stack's. The learned potential is poor for open 4f shells, so it melted Y in place of Gd, and only the DFT relaxation tells the two apart. There Gd is trivalent, with its 4f electrons held in the core, so their levels are left out of the gap. Our DFT code has no PAW file of Eu, Gd or Yb with 4f in the core, so VASP calculated these cells. The undoped ones are our DFT code's.", "check_against_measurements": "This method missed its check: for six elements, differences between mean shifts were 0.32 V off, where 0.25 was allowed and predicting no change gives 0.44. That supports a large change's direction, and not its size. The other quantities are unchecked. No measured shift was compared for Cs. Measured with Gd alone, in other stacks: about −0.35 V from a cap of unknown dose, though +0.11 V without the gate's silicon overlayer (Caraveo-Frescas et al., Applied Physics Letters, 2012).", "limits": "There is no silicon channel, gate metal or fixed charge, and the layer was put at the interface by hand. The potentials have no explicit long-range electrostatics. PET-MAD's energies favour large dipoles more than r²SCAN's do, so it probably exaggerates differences between layers. The slab's free faces can set its gap. The melt's height is fixed by an assumed volume for each oxide, which the added thickness mostly repeats.", "note": "This is one small glass. Its step scatters from glass to glass by 0.6 to 1.2 V, depending on the layer, so only the mean of many is a prediction. A state's shares are of its weight inside VASP's PAW spheres, and another division would give other shares.", "zero_of_the_shifts": "The blank only adds HfO₂ to HfO₂, which should shift nothing, yet its vacuum step lies 0.26 ± 0.05 V from that of the stack with no layer, for an unknown cause. So the zero of these shifts is unsure by about that much, and those from the blank were mostly more negative than the measured ones.", "threshold_shift_of_all_cells_V": {"mean": -1.103, "standard_error": 0.09, "cells": 126, "mean_from_the_stack_with_no_layer": -0.842}, "r2SCAN": {"vacuum_step_hafnia_less_silica_eV": -1.79, "slab_gap_eV": 3.706, "highest_filled_state_shares": {"Si": 0.0, "O": 0.96, "Hf": 0.0, "Cs": 0.0, "Gd": 0.04}, "lowest_empty_state_shares": {"Si": 0.0, "O": 0.15, "Hf": 0.85, "Cs": 0.0, "Gd": 0.0}, "threshold_shift_V": -0.293, "largest_force_left_eV_per_angstrom": 0.083, "dopants": {"Cs": {"effective_coordination_number": 6.87, "oxygen_bond_angstrom": 3.198, "share_of_its_oxygens_on_Si": 0.85, "share_of_its_oxygens_on_Hf": 0.19}, "Gd": {"effective_coordination_number": 5.52, "oxygen_bond_angstrom": 2.303, "share_of_its_oxygens_on_Si": 0.43, "share_of_its_oxygens_on_Hf": 0.57}}, "Si_O_Si_bridges": 43, "oxygens_on_one_Si": 10, "O_O_bonds": 0}, "structure_from_the_learned_potentials": {"cell_angstrom": [10.5, 10.5, 30.0], "elements": "Si Si Si O O Si O Si O O O O O Si O Si O Si O O O Si O O Si O O O O O Si Si Si O Si Si O Si O O O O Si O Si O O O O O Si Si O O O Si Si O O O Si O O Si O O O O O O O O Hf O O O Hf O O O O O O O O O O O Hf Hf O O O O Hf O Hf Hf Hf Hf Hf O O O O Hf O Hf O Hf Hf O O O O Hf O O Hf O Hf Hf Hf O O Hf Hf O Hf Hf O O O O Hf O O O O O O O O O O Cs O O O Gd O Gd Cs O Gd Cs O Gd O Cs", "tags": "1000001001111010101000100000111111001100000110100011111111101111011010001222122122122221111112211121212112121222112111222112211122122121112212211111111111111111", "positions_angstrom": [[3.132, 7.8, 13.408], [4.351, 6.326, 8.919], [2.448, 8.462, 8.07], [2.838, 4.144, 6.23], [7.627, 9.33, 5.372], [5.653, 1.527, 7.82], [4.989, 0.937, 9.171], [7.677, 0.293, 6.067], [6.146, 0.677, 6.5], [0.292, 4.584, 11.882], [6.682, 8.17, 12.847], [4.433, 6.795, 13.161], [3.787, 9.314, 13.586], [7.079, 5.138, 6.173], [8.238, 10.075, 12.036], [1.261, 4.443, 6.48], [8.57, 3.329, 12.718], [0.442, 7.311, 6.421], [4.106, 9.808, 10.986], [1.574, 8.473, 6.687], [0.241, 3.421, 5.679], [9.214, 2.897, 5.995], [6.845, 5.484, 12.949], [8.537, 1.519, 5.336], [8.112, 7.9, 6.002], [5.745, 7.101, 8.761], [7.882, 7.853, 7.623], [10.353, 6.924, 7.872], [0.207, 7.024, 10.591], [7.287, 9.902, 14.76], [1.118, 8.382, 10.949], [9.245, 10.113, 10.743], [6.039, 6.822, 13.509], [9.179, 8.928, 9.612], [7.291, 6.694, 8.612], [4.309, 4.074, 6.909], [5.797, 0.257, 12.731], [7.043, 9.753, 13.175], [3.362, 9.729, 8.418], [4.557, 2.524, 7.221], [8.149, 4.062, 5.611], [8.451, 0.153, 7.485], [8.473, 1.536, 8.353], [0.221, 9.675, 11.411], [3.661, 0.149, 9.678], [7.405, 5.312, 7.764], [1.536, 8.607, 9.404], [3.285, 7.091, 7.984], [7.002, 2.208, 8.423], [9.685, 7.836, 5.568], [4.234, 10.412, 12.494], [7.613, 4.238, 13.769], [8.362, 6.534, 9.78], [3.608, 6.114, 10.314], [8.866, 2.788, 16.369], [9.76, 3.845, 15.536], [2.17, 1.929, 11.513], [8.991, 1.0, 9.855], [0.159, 3.216, 14.295], [4.376, 4.826, 8.343], [10.263, 3.321, 12.682], [2.236, 7.431, 14.633], [0.616, 1.995, 12.068], [9.691, 7.402, 9.331], [0.984, 4.418, 8.1], [2.374, 1.022, 10.137], [2.725, 3.373, 11.16], [9.368, 2.627, 7.593], [3.219, 1.199, 12.604], [7.318, 6.586, 5.438], [1.026, 5.926, 5.842], [5.529, 4.662, 5.983], [1.519, 9.89, 20.439], [3.946, 6.404, 22.841], [6.433, 1.157, 24.6], [3.946, 9.903, 22.843], [6.862, 2.933, 20.524], [6.475, 6.404, 22.644], [1.228, 6.4, 22.665], [5.308, 4.68, 20.974], [6.432, 4.655, 24.598], [3.634, 1.15, 24.661], [5.39, 1.165, 20.92], [8.873, 8.151, 24.664], [1.188, 4.65, 24.621], [6.433, 8.16, 24.594], [9.202, 2.897, 22.849], [5.572, 6.464, 19.083], [6.778, 9.925, 20.579], [4.15, 8.188, 19.255], [5.334, 8.167, 21.015], [0.588, 4.637, 20.857], [5.211, 1.118, 17.236], [6.475, 9.911, 22.64], [2.485, 6.401, 24.244], [7.946, 1.122, 20.916], [1.226, 6.559, 20.448], [6.278, 6.466, 17.038], [10.32, 1.148, 23.144], [9.321, 1.121, 19.391], [7.726, 9.902, 24.228], [2.967, 9.904, 18.825], [1.229, 9.902, 22.663], [7.99, 10.155, 18.76], [4.909, 4.823, 17.148], [2.484, 2.899, 24.244], [0.061, 9.898, 18.912], [10.317, 4.648, 23.146], [7.864, 8.068, 20.445], [7.726, 6.401, 24.231], [2.484, 9.901, 24.245], [9.202, 9.899, 22.847], [0.04, 8.22, 20.97], [4.942, 8.141, 17.287], [6.477, 2.9, 22.641], [1.436, 2.744, 20.484], [2.656, 1.083, 20.647], [8.056, 2.61, 18.869], [7.725, 2.898, 24.23], [3.633, 8.151, 24.66], [5.064, 4.653, 23.125], [4.294, 4.676, 19.037], [6.771, 6.316, 20.658], [1.23, 2.895, 22.662], [3.948, 2.902, 22.845], [9.206, 8.302, 18.967], [4.265, 1.162, 19.16], [2.892, 6.152, 19.266], [5.063, 8.155, 23.122], [5.065, 1.153, 23.124], [5.437, 9.864, 19.137], [1.189, 8.152, 24.621], [8.872, 4.648, 24.662], [7.936, 4.729, 20.488], [10.318, 8.151, 23.146], [6.532, 3.437, 14.634], [0.113, 1.092, 21.018], [10.308, 6.597, 18.945], [1.189, 1.152, 24.621], [8.875, 1.147, 24.663], [2.985, 3.132, 19.21], [9.203, 6.4, 22.852], [3.632, 4.652, 24.659], [5.525, 2.952, 19.033], [0.146, 4.687, 16.57], [9.818, 7.539, 14.45], [8.746, 4.906, 14.741], [0.208, 2.566, 18.936], [6.267, 6.816, 15.101], [6.657, 3.064, 16.849], [7.556, 5.025, 17.532], [9.483, 4.438, 18.413], [2.17, 10.252, 15.986], [2.183, 7.953, 12.042], [6.435, 9.75, 16.923], [5.658, 3.422, 11.067], [2.567, 8.181, 20.653], [1.652, 4.959, 10.166], [7.854, 7.85, 17.505], [2.888, 4.53, 14.951]]}, "structure_after_r2SCAN": {"cell_angstrom": [10.5, 10.5, 30.0], "elements": "Si Si Si O O Si O Si O O O O O Si O Si O Si O O O Si O O Si O O O O O Si Si Si O Si Si O Si O O O O Si O Si O O O O O Si Si O O O Si Si O O O Si O O Si O O O O O O O O Hf O O O Hf O O O O O O O O O O O Hf Hf O O O O Hf O Hf Hf Hf Hf Hf O O O O Hf O Hf O Hf Hf O O O O Hf O O Hf O Hf Hf Hf O O Hf Hf O Hf Hf O O O O Hf O O O O O O O O O O Cs O O O Gd O Gd Cs O Gd Cs O Gd O Cs", "tags": "1000001001111010101000100000111111001100000110100011111111101111011010001222122122122221111112211121212112121222112111222112211122122121112212211111111111111111", "positions_angstrom": [[3.265, 7.824, 13.366], [4.351, 6.326, 8.919], [2.448, 8.462, 8.07], [2.838, 4.144, 6.23], [7.627, 9.33, 5.372], [5.653, 1.527, 7.82], [5.023, 0.922, 9.171], [7.677, 0.293, 6.067], [6.146, 0.677, 6.5], [0.32, 4.636, 11.691], [6.752, 8.309, 12.645], [4.592, 6.859, 13.098], [3.897, 9.348, 13.543], [7.079, 5.138, 6.173], [8.305, 10.208, 11.906], [1.261, 4.443, 6.48], [8.668, 3.363, 12.545], [0.442, 7.311, 6.421], [4.115, 9.81, 10.961], [1.574, 8.473, 6.687], [0.241, 3.421, 5.679], [9.214, 2.897, 5.995], [7.016, 5.611, 12.73], [8.537, 1.519, 5.336], [8.112, 7.9, 6.002], [5.745, 7.101, 8.761], [7.882, 7.853, 7.623], [10.353, 6.924, 7.872], [0.21, 7.071, 10.614], [7.497, 10.047, 14.552], [1.164, 8.39, 10.953], [9.348, 10.169, 10.668], [6.216, 6.932, 13.332], [9.242, 8.967, 9.569], [7.291, 6.694, 8.612], [4.309, 4.074, 6.909], [5.84, 0.357, 12.636], [7.13, 9.873, 13.002], [3.362, 9.729, 8.418], [4.557, 2.524, 7.221], [8.149, 4.062, 5.611], [8.451, 0.153, 7.485], [8.473, 1.536, 8.353], [0.292, 9.71, 11.384], [3.686, 0.153, 9.653], [7.405, 5.312, 7.764], [1.562, 8.585, 9.407], [3.285, 7.091, 7.984], [7.002, 2.208, 8.423], [9.685, 7.836, 5.568], [4.283, 10.457, 12.442], [7.776, 4.36, 13.549], [8.368, 6.572, 9.782], [3.673, 6.163, 10.343], [9.17, 2.882, 16.117], [10.011, 3.972, 15.281], [2.222, 1.961, 11.433], [9.094, 1.051, 9.805], [0.366, 3.301, 14.051], [4.376, 4.826, 8.343], [10.346, 3.356, 12.483], [2.418, 7.428, 14.617], [0.639, 2.015, 11.868], [9.706, 7.421, 9.332], [0.984, 4.418, 8.1], [2.416, 1.055, 10.069], [2.808, 3.402, 11.133], [9.368, 2.627, 7.593], [3.226, 1.208, 12.553], [7.318, 6.586, 5.438], [1.026, 5.926, 5.842], [5.529, 4.662, 5.983], [2.06, 10.168, 20.183], [4.565, 6.69, 22.578], [7.052, 1.443, 24.337], [4.565, 10.189, 22.58], [7.414, 3.21, 20.283], [7.094, 6.69, 22.38], [1.847, 6.686, 22.401], [5.88, 4.974, 20.74], [7.051, 4.941, 24.335], [4.252, 1.436, 24.398], [5.964, 1.445, 20.688], [9.492, 8.437, 24.401], [1.806, 4.936, 24.358], [7.052, 8.446, 24.33], [9.821, 3.183, 22.586], [6.091, 6.74, 18.862], [7.337, 10.208, 20.329], [4.686, 8.46, 19.05], [5.91, 8.438, 20.772], [1.127, 4.923, 20.61], [5.623, 1.389, 17.059], [7.094, 10.196, 22.376], [3.103, 6.687, 23.981], [8.506, 1.392, 20.68], [1.769, 6.848, 20.201], [6.749, 6.714, 16.826], [10.939, 1.434, 22.881], [9.856, 1.402, 19.15], [8.344, 10.188, 23.965], [3.49, 10.171, 18.612], [1.848, 10.188, 22.4], [8.522, 10.43, 18.537], [5.376, 5.107, 16.962], [3.103, 3.185, 23.98], [0.586, 10.171, 18.664], [10.936, 4.934, 22.883], [8.419, 8.34, 20.185], [8.344, 6.687, 23.968], [3.103, 10.187, 23.981], [9.821, 10.185, 22.584], [0.61, 8.515, 20.726], [5.425, 8.394, 17.09], [7.096, 3.186, 22.378], [1.963, 3.028, 20.224], [3.189, 1.372, 20.394], [8.593, 2.891, 18.67], [8.344, 3.184, 23.967], [4.252, 8.437, 24.397], [5.683, 4.939, 22.862], [4.825, 4.959, 18.848], [7.326, 6.605, 20.403], [1.849, 3.181, 22.399], [4.567, 3.188, 22.582], [9.73, 8.585, 18.704], [4.781, 1.431, 18.963], [3.429, 6.426, 19.071], [5.682, 8.441, 22.859], [5.684, 1.439, 22.861], [5.947, 10.143, 18.938], [1.808, 8.438, 24.358], [9.49, 4.934, 24.399], [8.475, 5.023, 20.239], [10.937, 8.437, 22.883], [6.681, 3.603, 14.431], [0.671, 1.375, 20.761], [10.858, 6.906, 18.697], [1.808, 1.438, 24.358], [9.494, 1.433, 24.4], [3.504, 3.439, 19.002], [9.822, 6.686, 22.589], [4.25, 4.938, 24.396], [6.032, 3.226, 18.839], [0.441, 4.861, 16.233], [10.013, 7.63, 14.247], [8.947, 4.998, 14.5], [0.741, 2.832, 18.678], [6.611, 6.958, 14.891], [7.016, 3.298, 16.63], [8.028, 5.282, 17.291], [9.976, 4.74, 18.2], [2.364, 10.313, 15.884], [2.241, 7.978, 12.049], [6.88, 10.026, 16.709], [5.725, 3.44, 11.032], [3.111, 8.463, 20.414], [1.728, 5.0, 10.086], [8.356, 8.098, 17.287], [3.19, 4.557, 14.845]]}, "run_times": ["melt and quench of 2 cells with the learned potential PET-MAD, 64 runs (160 atoms): 2,176 to 5,678 s each on 4 vCPUs (AMD EPYC, Intel Xeon).", "r²SCAN relaxation in VASP, 126 runs (160 atoms): 1,190 to 7,216 s each on 16 vCPUs (AMD EPYC, Intel Xeon).", "HSE06 single point in VASP, 4 runs (160 atoms): 1,273 to 1,780 s each on 16 vCPUs (AMD EPYC, Intel Xeon)."]}